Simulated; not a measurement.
{"formula": "Hf3Au", "space_group": "Pm-3n", "property": "optical response and colour of a metal", "method": {"name": "r²SCAN", "program": "dft", "known_error": "In our tests on 21 metals, its reflectance near 633 nm missed the measured one by 4 percentage points in the median, but by 19 to 28 in copper, TiN and AuAl₂, and in an earlier test by 38 in VN."}, "notes": ["The spectrum is that of independent particles, without local fields or spin–orbit coupling. The free electrons' damping isn't calculated, but taken as 0.1 eV. The transitions between bands are smeared by 0.1 eV, and their lifetimes, which would smooth peaks and dips, are left out.", "A reflectance is a flat surface's at normal incidence, and the colour is that of its mirror reflection in daylight. They and ε are means over polarisations. The film is free-standing and has that mean ε, and the sunlight is AM1.5G. The sphere is far smaller than the wavelength, and a value for a range is a mean over photon energy. The dip is the lowest clear local minimum from 390 to 750 nm, and its place is only rough.", "r²SCAN puts the filled d bands of Au too high, so any transitions from them begin too low, in a true metal by some tenths of an eV.", "The lowest plasmon is taken as the first energy at which ε₁ rises through zero with an ε₂ under 2, or under 5 if that zero is sharp. The strongest peak of energy loss can lie far higher. Over 8 eV ε₁ often grazes zero, so the plasmon can be many eV wide, and another zero could have counted. Its energy hasn't been tested against measurement."], "structure": {"cell": {"a": 5.44}, "sites": [["Hf", "6c", 0.25, 0, 0.5], ["Au", "2a", 0, 0, 0]], "relaxed_in": "r²SCAN", "starting_structure": "a calculated one from the Open Quantum Materials Database"}, "values": {"unscreened_plasma_energy_of_free_electrons_eV": 3.85, "lowest_plasmon_eV": 15.9, "interband_onset_eV": null, "reflectance_percent": {"450 nm": 61, "550 nm": 70, "633 nm": 68, "650 nm": 66}, "permittivity_at_633_nm": {"ε1": -9.9, "ε2": 38}, "dip_in_reflectance": {"wavelength_nm": 420, "reflectance_percent": 50}, "interband_ε2": {"0.5 eV": 53, "0.75 eV": 35, "1 eV": 40, "1.25 eV": 40, "1.5 eV": 37, "2 eV": 35, "3 eV": 11, "5 eV": 5.7}, "plasmonic_quality_−ε1/ε2_at_633_nm": 0.26, "colour_CIELAB": {"L*": 87, "a*": -4, "b*": 7, "C*": 8}, "sunlight_absorbed_by_an_opaque_piece_percent": 36, "daylight_through_a_10_nm_film_percent": 16, "absorption_of_a_small_sphere_in_water_um2_per_um3": {"400 to 700 nm": 16, "700 to 1350 nm": 3.6}, "mean_interband_ε2_from_800_to_2500_nm": 40}, "ground_state": {"method": "r²SCAN", "program": "dft", "energy_above_hull_meV_per_atom": 51, "magnetic_order": "none"}, "notes_on_the_results": {"notes": ["The mean ε₁ first rises through zero at 0.75 eV, but with an ε₂ of 39 that is too damped to count as a plasmon. The lowest zero that is sharp, or has little loss, is the plasmon at 15.90 eV.", "Up to 8 eV, the mean ε₂ of the transitions between bands has a local peak of 11 at 6.7 eV. It is already over 1 at 0.3 eV, the lowest energy that is looked at, so no onset is given. A clear window, in which it stays under 1 just above the plasmon, is looked for only where the plasmon lies under 5 eV.", "Between 0.5 and 5 eV, a small sphere of it in water absorbs with its most prominent peak at 3.88 eV, where its cross-section for each volume is 68 μm² per μm³ and ε is −1.7 + 5.5i. The sphere's plasmon needs ε₁ near −3.5 and a small ε₂."]}, "run_times": {"this_property": ["r²SCAN single point with independent-particle optics (8 atoms, 500 k-points, 176 bands, k·p interpolation between the k-points): 71 s on 4 vCPUs (Intel Xeon)."]}}